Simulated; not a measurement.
{"guest": "Zn", "face": "NiAl(100)", "about": "Zn in place of Al, from the face inwards. That bears on whether it gathers at the face of a growing film of NiAl, or is buried in it. The face was cut from the crystal with a = 2.88 Å, with Al outermost.", "method": "Plane-wave PAW DFT in VASP 6.6.1, with its usual datasets at 450 eV. rev-vdW-DF2 made the structures, from the proposals of the learned potential PET-MAD. RPBE, BEEF-vdW and r²SCAN+rVV10 are single points on those, with all lengths scaled to each one's own lattice. The face is an ideal one, in a small cell with no other defect, and energies are electronic unless they say otherwise. The slab is Al40Ni32, 11.5 Å thick with its lowest 24 atoms held, in a cell of 0.66 nm² by 25 Å. Its k-mesh is 3×3 for structures and 4×4 shifted for energies, which are extrapolated from a Gaussian smearing of 0.2 eV, and have a dipole correction. The slab's runs have no spin, and each state was tested for a magnet from one start in rev-vdW-DF2. Against rev-vdW-DF2's, lengths are +1.3% in RPBE, +0.7% in BEEF-vdW, -0.7% in r²SCAN+rVV10. The guest is counted from solid Zn, and the atom that it replaces from solid Al, which needn't be in equilibrium with this compound.", "search": "One Al atom was replaced in each of 3 of its planes. At each site, PET-MAD relaxed 32 starts up to 1.5 Å off the site, and DFT the lowest one or two that stayed within 2.4 Å of it and left the other atoms on theirs. Any structure in which whole planes of the film had slid was set aside, even if lower, since these values are for the unfaulted film. The guest may be lower between the atoms, on top of the face, or where a neighbour has filled the site, none of which is sought here, and nor is any barrier.", "known_errors": ["Our check against measurements, mostly quoted ones, had only lone atoms in pure metals, with no halogen and only two on a lattice site. It added the interstitials' zero-point energies. For the deepest H's energy against the enthalpy of solution in the bulk, in 14 cases (H), rev-vdW-DF2 was off by a mean 0.11 eV (24% of their mean size), and by 21% in the changes between them, which met our mark. The first figure is 42% in RPBE, 52% in BEEF-vdW and 23% in r²SCAN+rVV10. For the face's state against the deepest, beside the enthalpy of segregation, in 15 cases (C, S, Si and H), rev-vdW-DF2 was off by a mean 0.29 eV (23% of their mean size), and by 56% in the changes between them, which missed our mark. The first figure is 25% in RPBE, 25% in BEEF-vdW and 30% in r²SCAN+rVV10. Those on a lattice site were off by 0.70 eV (50%) and 0.75 eV (79%), against measurements that we had marked beforehand as weak.", "In random samples, the differences between a case's states and tops moved by a mean 0.01 eV (1% of their mean size) and at most 0.10 eV, in 174 cases, with two more k-points each way in rev-vdW-DF2. Lone atoms' formation energies then moved by a mean 0.01 eV (1% of their mean size) and at most 0.14 eV, in 171 cases. The Bader charges' grid wasn't tested.", "Our DFT code, a second code with its own datasets, differed on the energies between states and tops by a mean 0.02 eV (1% of their mean size) and at most 0.14 eV, in 122 cases, and in r²SCAN+rVV10 by a mean 0.02 eV (1% of their mean size) and at most 0.15 eV, in 122 cases. It didn't repeat the formation energies.", "On lattice sites, a larger slab moved those differences in rev-vdW-DF2 by a mean 0.11 eV (13% of their mean size) and at most 0.53 eV, in 18 cases, and the formation energies by a mean 0.09 eV (5% of their mean size) and at most 0.59 eV, in 20 cases.", "Between the atoms, a larger slab moved those differences in rev-vdW-DF2 by a mean 0.08 eV (4% of their mean size) and at most 0.37 eV, in 9 cases, and the formation energies by a mean 0.05 eV (4% of their mean size) and at most 0.20 eV, in 9 cases.", "With three times the starts, on the same potential, 1 of 119 states and 1 of 15 tops were new or over 0.05 eV lower."], "sites": [{"site_under_the_outermost_atoms_Å": 0.0, "the_guest_lies": "in the site", "formation_energy_eV": {"rev-vdW-DF2": 0.09, "RPBE": 0.03, "BEEF-vdW": 0.01, "r²SCAN+rVV10": 0.1, "range": "0.09 eV, of values near zero", "signs": "too near zero to tell"}, "energy_over_that_at_5.7_Å_eV": {"rev-vdW-DF2": -0.67, "RPBE": -0.75, "BEEF-vdW": -0.78, "r²SCAN+rVV10": -0.72, "range": "0.11 eV, 15% of their mean size", "signs": "agree"}, "in_rev-vdW-DF2": {"move_off_the_site_Å": 0.01, "height_over_the_clean_face's_outermost_atoms_Å": 0.01, "nearest_neighbours_Å": {"Ni": [2.48, 2.48, 2.48, 2.48], "Al": [2.85, 2.86, 2.86, 2.87, 2.87]}, "bader_charge_e": 0.02, "largest_move_of_a_film_atom_Å": 0.04, "it_and_its_neighbours_Å": "Zn 0.00 0.00 0.01; Ni 2.06 0.00 -1.36; Ni -2.06 0.00 -1.35; Ni 0.00 2.06 -1.36; Ni 0.00 -2.06 -1.36; Al 0.00 0.00 -2.83; Al 2.02 2.02 0.00; Al 2.02 -2.03 0.00; Al -2.03 2.03 0.00; Al -2.03 -2.03 0.00"}}, {"site_under_the_outermost_atoms_Å": 2.9, "the_guest_lies": "in the site", "formation_energy_eV": {"rev-vdW-DF2": 0.67, "RPBE": 0.67, "BEEF-vdW": 0.7, "r²SCAN+rVV10": 0.72, "range": "0.05 eV, 7% of their mean size", "signs": "agree"}, "energy_over_that_at_5.7_Å_eV": {"rev-vdW-DF2": -0.1, "RPBE": -0.1, "BEEF-vdW": -0.1, "r²SCAN+rVV10": -0.09, "range": "0.01 eV, of values near zero", "signs": "agree"}, "in_rev-vdW-DF2": {"move_off_the_site_Å": 0.01, "height_over_the_clean_face's_outermost_atoms_Å": -2.85, "nearest_neighbours_Å": {"Ni": [2.53, 2.53, 2.53, 2.53, 2.57, 2.57, 2.57, 2.57], "Al": [2.79, 2.85, 2.85, 2.85, 2.85, 2.86]}, "bader_charge_e": 0.11, "largest_move_of_a_film_atom_Å": 0.06, "it_and_its_neighbours_Å": "Zn 0.00 0.00 -2.85; Ni 0.00 -2.06 -4.33; Ni 2.06 0.00 -4.33; Ni 0.00 2.06 -4.33; Ni -2.06 0.00 -4.33; Ni 0.00 2.07 -1.32; Ni 0.00 -2.07 -1.32; Ni -2.07 0.00 -1.32; Ni 2.07 0.00 -1.32; Al 0.00 0.00 -0.06; Al 2.02 2.02 -2.85; Al 2.02 -2.02 -2.85; Al -2.02 2.02 -2.85; Al -2.02 -2.02 -2.85; Al 0.00 0.00 -5.71"}}, {"site_under_the_outermost_atoms_Å": 5.7, "the_guest_lies": "in the site", "formation_energy_eV": {"rev-vdW-DF2": 0.77, "RPBE": 0.78, "BEEF-vdW": 0.8, "r²SCAN+rVV10": 0.82, "range": "0.05 eV, 6% of their mean size", "signs": "agree"}, "in_rev-vdW-DF2": {"move_off_the_site_Å": 0.0, "height_over_the_clean_face's_outermost_atoms_Å": -5.73, "nearest_neighbours_Å": {"Ni": [2.51, 2.51, 2.51, 2.51, 2.51, 2.51, 2.51, 2.51], "Al": [2.86, 2.86, 2.86, 2.86, 2.86, 2.88]}, "bader_charge_e": 0.12, "largest_move_of_a_film_atom_Å": 0.03, "it_and_its_neighbours_Å": "Zn 0.00 0.00 -5.73; Ni -2.05 0.00 -7.16; Ni 0.00 2.05 -7.16; Ni 0.00 -2.05 -7.16; Ni 2.05 0.00 -7.16; Ni 2.06 0.00 -4.29; Ni 0.00 -2.06 -4.29; Ni -2.06 0.00 -4.29; Ni 0.00 2.06 -4.29; Al 0.00 0.00 -2.87; Al -2.02 2.02 -5.73; Al -2.02 -2.02 -5.73; Al 2.02 2.02 -5.73; Al 2.02 -2.02 -5.73; Al 0.00 0.00 -8.60"}}], "doubts": ["Some of these results are doubtful; see the notes after them."], "notes_on_the_results": {"doubts": ["The clean slab may be a magnet, as its test with spin gave no usable energy."]}, "run_times": ["rev-vdW-DF2 single points on a crystal at several volumes in VASP, 3 runs (1 to 2 atoms): 364 to 471 s each on 16 vCPUs (AMD EPYC).", "RPBE single points on a crystal at several volumes in VASP, 3 runs (1 to 2 atoms): 19 to 47 s each on 16 vCPUs (AMD EPYC).", "BEEF-vdW single points on a crystal at several volumes in VASP, 3 runs (1 to 2 atoms): 263 to 385 s each on 16 vCPUs (AMD EPYC, Intel Xeon).", "r²SCAN+rVV10 single points on a crystal at several volumes in VASP, 3 runs (1 to 2 atoms): 86 to 166 s each on 16 vCPUs (AMD EPYC).", "a search with the learned potential PET-MAD, 4 runs (72 atoms): 48 to 76 s each on 16 vCPUs (AMD EPYC, Intel Xeon).", "rev-vdW-DF2 relaxation of a slab in VASP, with the learned potential PET-MAD choosing the steps, 5 runs (72 atoms): 341 to 1,010 s each on 16 vCPUs (AMD EPYC, Intel Xeon).", "rev-vdW-DF2 single point on a slab in VASP, with Bader's charges by critic2, 4 runs (72 atoms): 446 to 517 s each on 16 vCPUs (AMD EPYC, Intel Xeon).", "RPBE, BEEF-vdW and r²SCAN+rVV10 single points on a slab in VASP, 4 runs (72 atoms): 2,497 to 4,411 s each on 16 vCPUs (AMD EPYC, Intel Xeon).", "rev-vdW-DF2 test for spin in VASP, 4 runs (72 atoms): 5,121 to 8,544 s each on 16 vCPUs (AMD EPYC, Intel Xeon)."]}